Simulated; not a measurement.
{"formula": "C13H10CuN2O6", "space_group": "P-1", "property": "effective masses", "method": {"name": "r²SCAN+rVV10 without spin–orbit coupling or phonons, as the bare bands' conductivity masses, averaged over each edge's carriers at 300 K", "program": "The DFT code and BoltzTraP2 26.3.1"}, "notes": ["A carrier's mass is the harmonic mean over directions.", "The distance to the next band is the least at one k-point, among the states within 0.1 eV of the edge.", "A density-of-states mass is that of one band with both spins which would hold as many carriers.", "The moments are held in their order, which a real crystal may have lost at 300 K. Another order, even of nearly the same energy, can halve or double a heavy mass.", "Values are capped at 50 mₑ. A heavier mass is only rough, and the interpolation's noise can make it far too light.", "Coordinates of k are in the reciprocal axes of the conventional cell.", "The remaining notes are on the crystal's structure and ground state.", "r²SCAN binds monovalent Cu in oxides too weakly against divalent Cu and the metal, by about 0.1 eV for each Cu atom in our test against measurement. So it makes Cu₂O unstable against CuO and Cu, though the real one is stable.", "Without a U, the gap in r²SCAN+rVV10 of a compound with moments on an open d shell can be several times too narrow.", "r²SCAN+rVV10 can choose the wrong magnetic order, or give one to a crystal that really has none."], "caution": "Some of these results are doubtful; see the notes after them.", "structure": {"cell": {"a": 8.257, "b": 9.179, "c": 9.437, "alpha": 117.89, "beta": 107.68, "gamma": 94.57}, "sites": [["N", "2i", 0.1577, 0.3916, 0.2873], ["N", "2i", 0.2558, 0.1233, 0.1186], ["H", "2i", 0.0047, 0.1189, 0.7607], ["H", "2i", 0.0776, 0.3231, 0.5976], ["H", "2i", 0.1396, 0.7188, 0.1055], ["H", "2i", 0.1437, 0.8856, 0.627], ["H", "2i", 0.1811, 0.5836, 0.5259], ["H", "2i", 0.2345, 0.4766, 0.9204], ["H", "2i", 0.2742, 0.0554, 0.4969], ["H", "2i", 0.3369, 0.7942, 0.8147], ["H", "2i", 0.4069, 0.9594, 0.1338], ["H", "2i", 0.4809, 0.3206, 0.905], ["Cu", "2i", 0.3477, 0.2984, 0.3692], ["C", "2i", 0.0356, 0.427, 0.6817], ["C", "2i", 0.0687, 0.6473, 0.9656], ["C", "2i", 0.0732, 0.3078, 0.1126], ["C", "2i", 0.094, 0.0799, 0.8387], ["C", "2i", 0.1055, 0.5213, 0.3877], ["C", "2i", 0.1234, 0.5126, 0.8608], ["C", "2i", 0.1402, 0.1654, 0.0173], ["C", "2i", 0.1686, 0.9477, 0.7642], ["C", "2i", 0.2785, 0.8987, 0.8681], ["C", "2i", 0.3198, 0.9904, 0.0461], ["C", "2i", 0.4207, 0.8045, 0.4323], ["C", "2i", 0.4612, 0.2632, 0.6733], ["C", "2i", 0.4805, 0.4548, 0.7332], ["O", "2i", 0.2821, 0.179, 0.5572], ["O", "2i", 0.2961, 0.8569, 0.3786], ["O", "2i", 0.4267, 0.4874, 0.6115], ["O", "2i", 0.4626, 0.8007, 0.5715], ["O", "2i", 0.453, 0.436, 0.1106], ["O", "2i", 0.49, 0.7625, 0.1893]], "relaxed_in": "r²SCAN+rVV10", "starting_structure": "a measured one from the Crystallography Open Database"}, "values": {"electron_mass_mₑ": "over 50", "electron_masses_by_direction_mₑ": {"at 2° from [101]": "over 50", "at 15° from [011]": "over 50", "at 16° from [110]": "over 50"}, "electron_density_of_states_mass_mₑ": 15, "effective_density_of_conduction_states_at_300_K_per_cm3": 1.4e+21, "conduction_bottom_at": "zone-boundary point k = (0.5, 0, −0.5)", "distance_to_the_next_conduction_band_of_its_spin_eV": 0.01, "distance_to_the_conduction_bottom_of_the_other_spin_eV": 0.47, "hole_mass_mₑ": 17, "hole_masses_by_direction_mₑ": {"at 5° from [101]": 7.4, "at 15° from [011]": 28, "at 9° from [110]": "over 50"}, "hole_density_of_states_mass_mₑ": 7.5, "effective_density_of_valence_states_at_300_K_per_cm3": 5.1e+20, "valence_top_at": "zone-boundary point k = (0, 0, 0.5)", "distance_to_the_next_valence_band_of_its_spin_eV": 0.0, "distance_to_the_valence_top_of_the_other_spin_eV": 0.38}, "ground_state": {"method": "r²SCAN+rVV10", "program": "dft", "energy_above_hull_meV_per_atom": 223, "magnetic_order": "ferromagnetic", "kind_of_order_is_decided_in_this_method": false}, "notes_on_the_results": {"notes": ["Electrons, whose edge lies at the zone-boundary point k = (0.5, 0, −0.5): 73 mₑ at 2° from [101], 140 at 15° from [011] and 410 at 16° from [110], with a harmonic mean of 130. Their density-of-states mass, that of one band with both spins which would hold as many carriers as all their valleys do, is 14.8 mₑ. At the edge's own wavevector, the next band of its spin lies 0.04 eV higher. Among the states within 0.1 eV of the edge, that vertical distance falls to about 0.01 eV. The other spin's edge lies about 0.47 eV higher.", "Holes, whose edge lies at the zone-boundary point k = (0, 0, 0.5): 7.41 mₑ at 5° from [101], 27.6 at 15° from [011] and 130 at 9° from [110], with a harmonic mean of 16.8. Their density-of-states mass, that of one band with both spins which would hold as many carriers as all their valleys do, is 7.49 mₑ. At the edge's own wavevector, the next band of its spin lies 0.07 eV lower. Among the states within 0.1 eV of the edge, that vertical distance falls to zero. The other spin's edge lies about 0.38 eV lower.", "HSE06 puts the conduction bottom at zone-boundary point k = (0, 0.5, −0.5), so the electrons' masses may differ from these.", "HSE06 puts the valence top at Γ, so the holes' masses may differ from these.", "The gap of these bands, 1.78 eV, is well under HSE06's, 3.52, but HSE06 can overstate the gaps of such compounds, so either may be the nearer.", "The remaining notes are on the crystal's structure and ground state.", "Its volume ends 7% smaller than in the measured structure from which it began. The calculation leaves out thermal and zero-point expansion.", "The magnetic order is undecided, since the lowest states are too close to rank with confidence."], "on_the_method": {"known_error": "We have no test on magnets or on crystals of molecules or on bands as narrow as its electrons' and holes', whose masses depend strongly on the functional, and whose real carriers often hop as small polarons."}}, "run_times": {"this_property": ["r²SCAN+rVV10 single point with band energies, 4 runs (64 atoms, 64 k-points, spin-polarised): from 66 s (bands at 218 k-points) to 4.6 min (bands at 320 k-points) on 16 vCPUs, summing to 11 min.", "BoltzTraP2, band interpolation and Boltzmann transport (64 atoms, 6 bands, 229 irreducible k-points): 3 s on 4 vCPUs (Intel Xeon).", "Together these used 2.9 vCPU-hours."]}}